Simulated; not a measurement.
{"material": "amorphous Sb₄₂Ge₂₅Te₃₃", "family": "selector and phase-change alloys", "design": {"base": "Sb", "second": "Te", "second_percent": 33, "third": "Ge", "third_percent": 25, "fourth": null, "fourth_percent": 0}, "nominal_atomic_percent": {"Ge": 25.0, "Sb": 42.0, "Te": 33.0}, "method": "A learned potential (a NEP) cooled 6 melts of about 100 atoms (starting temperature 1200 K) at 0.7 K/ps, under 0.3 GPa, and another, PET-MAD, annealed them. r²SCAN+rVV10 then relaxed each glass's atoms and volume at 0 K. The melts were cooled under a load, which was chosen to bring six trial glasses near their measured densities. So fast a quench leaves more disorder than a real glass has, and the composition may really crystallise or unmix. The cells were relaxed in r²SCAN+rVV10 at one k-point, without spin, first by VASP and then more tightly by our DFT code, which moved a cell's atoms by up to 0.35 Å. The density, the neighbours, the spectrum and HSE06's levels are our DFT code's, of the cells as it left them. The moduli, the formation energy and any dielectric constant are VASP's, of the cells as VASP had left them. A cell counts as relaxed if no force is over 0.15 eV/Å. A learned potential proposes how the ions follow a strain or a field, and directions in which it slides are pinned. That can leave one cell's modulus a fifth too high. The moduli are Voigt's averages, an upper bound. Neighbours are counted within 0.4 Å of the sum of their covalent radii but not across four-membered rings, and their means are over the atoms. The mean bond length averages each kind of bond's median. The formation energy is from the elements' crystals and molecules, whose runs had their own cutoff and k-meshes, with no correction. The electrons' responses are plain r²SCAN's. The spectrum is our DFT code's, of independent electrons on a 2×2×2 mesh, with the empty bands raised by HSE06's shift. Tauc's line is fitted where α is 100,000 to 400,000 per cm. The index is at 1550 nm, from that spectrum alone. The index leaves out the defects' absorption, below the Tauc gap or under 0.25 eV in r²SCAN. A nearly gapless cell's index can be a fifth from the others'. The gap between a cell's HSE06 levels is left out where its gap at Γ in r²SCAN+rVV10 is under 0.25 eV, as such a cell may have a lower state with spin. In plain r²SCAN the mean gap of the cells whose HSE06 gaps are given is 0.36 eV at Γ, but 0.12 eV on the spectrum's mesh, so a gap at Γ can overstate a cell's band gap.", "check_against_measurements": {"summary": "Against measurements on chalcogenide films and glasses, this method's mean error, and its root-mean-square error in a change, were: density 3% low and 4% (32 cases, and 1 with no value); Young's modulus 14% low and 20% (32 cases); index 7% high and 11% (18 cases); dielectric constant κ 4% high and 24% (8 cases, and 2 with no value); Tauc gap 22% low and 29% (27 cases). Over amorphous materials of all sorts, they were 1% high and 2% for 50 bond lengths, and 1% high and 13% for 53 coordination numbers. Between like materials the Tauc gap did no better than predicting no change. There were too few cases to judge dielectric constant κ. No formation energy or thermal conductivity was compared. The check didn't have our DFT code's relaxation, spectra and levels, so the errors with those are untested.", "properties": {"density": {"bar": "met", "least_change_taken_as_resolved": "10%"}, "Young's modulus": {"bar": "missed, with an error in a change of 20%, against a bar of 13% and 44% for predicting no change", "least_change_taken_as_resolved": "22%"}, "refractive index": {"bar": "missed, with an error in a change of 11%, against a bar of 3.5% and 22% for predicting no change", "least_change_taken_as_resolved": "13%"}, "mean bond length": {"bar": "missed, with an error in a change of 2.7% among films, against a bar of 2% and 22% for predicting no change", "least_change_taken_as_resolved": "4%"}, "mean coordination number": {"bar": "missed, with an error in a change of 13% (15% among films), against a bar of 10% and 69% for predicting no change", "least_change_taken_as_resolved": "17%"}}, "failed": {"Tauc gap, between like materials": "an error in a change of 29%, against a bar of 9% and 24% for predicting no change"}}, "density_g_per_cm3": {"mean": 5.856, "standard_error": 0.017, "cells": 6}, "youngs_modulus_gpa": null, "refractive_index": {"mean": 5.467, "standard_error": 0.084, "cells": 6}, "tauc_gap_ev": {"mean": 0.325, "standard_error": 0.054, "cells": 6}, "mean_coordination": {"mean": 3.023, "standard_error": 0.01, "cells": 6}, "mean_bond_length_angstrom": {"mean": 2.771, "standard_error": 0.003, "cells": 6}, "formation_energy_ev_per_atom": {"mean": 0.084, "standard_error": 0.004, "cells": 6}, "reuss_lower_bound_on_youngs_modulus_gpa": null, "neighbours": {"Ge": {"Ge": {"number": 1.04, "median_distance_angstrom": 2.49}, "Sb": {"number": 1.3, "median_distance_angstrom": 2.699}, "Te": {"number": 1.44, "median_distance_angstrom": 2.688}}, "Sb": {"Ge": {"number": 0.774, "median_distance_angstrom": 2.699}, "Sb": {"number": 1.468, "median_distance_angstrom": 2.916}, "Te": {"number": 0.925, "median_distance_angstrom": 2.888}}, "Te": {"Ge": {"number": 1.091, "median_distance_angstrom": 2.688}, "Sb": {"number": 1.177, "median_distance_angstrom": 2.888}}}, "spectrum": {"note": "Near and below the gap it includes the defect states that so fast a quench leaves. There one cell's transition can dominate, and so coarse a mesh can exaggerate it. Points that those lowest transitions dominate are left out.", "photon_energy_ev": [0.8, 1.3, 1.8, 2.3, 2.8, 3.3], "epsilon_2": [13.604, 18.828, 22.675, 22.938, 21.505, 18.703]}, "each_cells_hse06_gap_between_levels_at_gamma_ev": [0.68, 0.611, 0.367, null, 0.471, 0.456], "hse06_shift_of_the_spectrum_ev": 0.206, "each_cells_refractive_index": [5.433, 5.615, 5.679, 5.245, 5.639, 5.212], "notes_on_the_results": {"why_null": "Values of youngs_modulus_gpa and reuss_lower_bound_on_youngs_modulus_gpa that aren't known to be sound are left out.", "remarks": ["Cell 1 gave no response to a field. As VASP had left it, its Born charges missed their sum rule by over 0.1 e an atom, as a stalled run's can, and it is left out.", "Cell 2 gave no response to a field. The electrons didn't reach self-consistency.", "Cell 3 gave no response to a field. As VASP had left it, its gap in r²SCAN is under 0.25 eV, which is too narrow for a finite field.", "Cell 4 gave no response to a field. As VASP had left it, its gap in r²SCAN is under 0.25 eV, which is too narrow for a finite field.", "HSE06's highest filled and lowest empty levels at Γ may be a defect's.", "HSE06's shift is how much further apart it puts the six levels on each side of the gap, on average, than r²SCAN does.", "Tauc's line is fitted to the cells' mean r²SCAN spectrum of independent electrons, raised by HSE06's shift, where α is 100,000 to 400,000 cm⁻¹.", "The cells that have a spectrum have a mean density of 5.856 g/cm³.", "These cells' mean spectrum absorbs at the index's wavelength (α is about 100,000 cm⁻¹), so that figure is the real part."]}, "run_times": ["melt and quench on a learned NEP in LAMMPS, and an anneal on PET-MAD-S 1.6, 6 runs (100 atoms): 655 to 1,111 s each on 4 vCPUs (AMD EPYC, Intel Xeon).", "r²SCAN+rVV10 relaxation in our DFT code, 6 runs (100 atoms): 73 to 144 s each on 8 vCPUs (AMD EPYC).", "r²SCAN optical spectrum and HSE06 levels in our DFT code, 6 runs (100 atoms): 127 to 193 s each on 16 vCPUs (AMD EPYC, Intel Xeon)."]}